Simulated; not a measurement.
{"formula": "SnS", "space_group": "Pnma", "property": "a structure, formation energy and energy above competing phases from up to four learned potentials", "method": {"name": "a look by learned potentials, starting from the crystal as relaxed in r²SCAN+rVV10", "program": "UPET 0.3.1; MACE 0.3.16; ASE 3.30", "run_in": "the learned potential PET-MAD", "as_run": ["Learned potentials relaxed the crystal again, with its symmetry kept, so the structure and all values here come from their relaxations and not from DFT's. They give no moments and no gap. This is PET-MAD's structure."], "in_general": "Up to four learned potentials, and not DFT, relax the crystal, its elements and its likeliest competing phases: PET-MAD 1.6 and PET-OMATPES, which learned r²SCAN, and PET-OMat and MACE-MPA-0, which learned PBE. The first that suits it gives the values. None has dispersion or tells magnetic orders apart. For nine in ten dense, nonmagnetic crystals, volume was within 1% of r²SCAN's, and energy above competing phases within 25 meV per atom. ASE relaxes each structure, and our own scripts compare their energies. A gas is taken as a solid, with a fixed correction to r²SCAN's gas in the potentials that learned that functional.", "caveats": ["This crystal's bonds form no network in three dimensions. If its parts are held together only weakly, the volume can be far off, since the energy then changes little with the gaps between them and no potential has dispersion."]}, "notes": ["potential | learned from | space group | volume (Å³ per atom) | formation energy (eV per atom) | height above the lowest mixture (meV per atom) | height above the formula's lowest other listed structure (meV per atom)", "This crystal's bonds form no network in three dimensions. If its parts are held together only weakly, the volume can be far off, since the energy then changes little with the gaps between them and no potential has dispersion.", "Fixed settings of the potentials' relaxations of a crystal and its competing phases, unless a run says otherwise: BFGS moves the atoms and the cell together, in steps of up to 0.15 Å, until the forces are under 0.003 eV/Å or ten energies in a row lie within 0.04 meV per atom. It stops after 300 steps, or fewer in a cell of over 20 atoms, and has then settled only if its energy moved by under 2 meV per atom in the last fifth of those steps."], "values": {"volume_in_a_learned_potential_at_its_own_relaxed_structure_in_Å³_per_atom": 25.32, "formation_energy_in_a_learned_potential_at_its_own_relaxed_structures_in_eV_per_atom": -0.479, "energy_above_competing_phases_in_a_learned_potential_at_its_own_relaxed_structures_in_meV_per_atom": -75}, "structure": {"cell": {"a": 11.177, "b": 3.956, "c": 4.444}, "sites": [["Sn", "4c", 0.1186, 0.25, 0.1289], ["S", "4c", 0.3501, 0.25, 0.0154]], "relaxed_in": "r²SCAN+rVV10", "starting_structure": "a measured one from the Crystallography Open Database"}, "notes_on_the_results": {"notes": ["Learned potentials relaxed the crystal again, with its symmetry kept, so the structure and all values here come from their relaxations and not from DFT's. They give no moments and no gap. This is PET-MAD's structure.", "Relaxed SnS: space group Pnma, 8 atoms in the primitive cell, 25.32 Å³ per atom, 4.94 g/cm³", "{\"group\": \"Pnma\", \"cell\": {\"a\": 11.414, \"b\": 3.951, \"c\": 4.492}, \"sites\": [[\"Sn\", \"4c\", 0.1221, 0.25, 0.1228], [\"S\", \"4c\", 0.3489, 0.25, 0.0092]]}", "Neighbours: Sn has 3 S (1 at 2.64 and 2 at 2.65 Å) [SnS₃ trigonal pyramid]. S has 3 Sn (1 at 2.64 and 2 at 2.65 Å). The shortest Sn–Sn distance is 3.59 Å.", "The strongest bonds, judged by their lengths, form layers, and the shortest contact between those is Sn–S at 3.53 Å.", "PET-MAD | r²SCAN | Pnma | 25.32 | −0.479 | −75 | −24", "PET-OMATPES | r²SCAN | Pnma | 25.56 | −0.467 | −71 | −24", "PET-OMat | PBE | Pnma | 25.65 | −0.444 | −110 | −11", "MACE-MPA-0 | PBE | Pnma | 26.12 | −0.451 | −112 | −19", "Each potential's energies are on its own scale. It relaxed the elements too, and the listed phases that were likeliest to compete: one compound of another formula and one other structure of this formula. In PET-MAD the energy above these competing phases is −75 meV per atom, which is the height above the mixture.", "In each potential, the lowest mixture is 83% Sn₂S₃ (from the Materials Project, space group Pnma) and 17% elemental Sn (space group Fd-3m), by atoms. In each potential, the formula's lowest other listed structure is SnS (from the Materials Project, space group Cmcm).", "Relaxing the crystal took 15 steps in PET-MAD, 23 steps in PET-OMATPES (from PET-MAD's result), 25 steps in PET-OMat and 16 steps in MACE-MPA-0."]}, "run_times": {"this_calculation": ["The learned potentials MACE-MPA-0, PET-MAD, PET-OMat and PET-OMATPES, relaxation in each, 7 runs: from 18 s (2 atoms) to 1.9 min (32 atoms) on 4 vCPUs, summing to 4.9 min."]}}